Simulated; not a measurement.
{"formula": "Cu2ZnSnS4", "space_group": "I-42m", "property": "lattice thermal conductivity", "of": {"temperature_K": 600}, "method": {"name": "the phonons' Boltzmann equation with three-phonon, four-phonon and isotope scattering, and wave-like tunnelling between branches, on forces from r²SCAN", "program": "The DFT code, phono3py 4.13 and FourPhonon 1.3, with our own scripts for the force constants", "known_error": "In our test of r²SCAN near 300 K on 7 crystals with such strongly damped phonons, it was typically a factor of 1.4 from the measured value, and mostly too low."}, "notes": ["The crystal is taken as perfectly ordered, and any mixing of its elements on one kind of site, as in a solid solution, would usually lower the conductivity, and greatly if their masses differ widely.", "The conductivity is a mean over directions, for the perfect lattice as it is at 0 K, whether or not that survives to this temperature.", "The force constants were fitted to the forces in 140 randomly displaced supercells, with Born charges found by perturbation theory with r²SCAN.", "The strongest bonds set the cubic forces' share, which says little of a loosely held atom.", "The carriers' medians are weighted by the heat that each mode carries, and that of the free path needn't be the product of the other two. These medians follow whichever modes still carry the heat, so more scattering can raise them.", "Branches are counted from the lowest at each wavevector.", "The phonons' mesh has 1,210 wavevectors, and a listed mode's share of the heat is that of all its equivalent wavevectors together. The modes nearest Γ also stand for the longer waves that the mesh misses, so their shares, and those of the lowest frequencies, depend on the mesh. The four-phonon rates are sampled at random, so the lifetime and share of a mode that is scattered mostly that way can be far off.", "Tunnelling between branches is in the conductivity, and is left out of the shares of the heat and of the medians. Tunnelling isn't calculated again for any figure in grains, with one isotope or without four-phonon scattering.", "The grains' walls are taken to scatter every phonon.", "Wavevectors q are in the reciprocal axes of the conventional cell.", "The values leave out spin–orbit coupling.", "The remaining notes are on the crystal's structure and ground state.", "The ground state's two gaps alone don't show whether spin–orbit coupling has inverted the bands.", "r²SCAN puts Cu's and Ag's filled d levels too high, so such a compound's gap is typically 0.6 to 1.1 eV too narrow, and can close."], "caution": "Some of these results are doubtful; see the notes after them.", "values": {"conductivity_W_per_m_K": 4.1, "conductivity_by_axis_W_per_m_K": {"a": 4.2, "b": 4.2, "c": 4.0}, "isotopically_pure_conductivity_W_per_m_K": 4.1, "conductivity_in_100_nm_grains_W_per_m_K": 2.3, "lattice_thermal_diffusivity_mm2_per_s": 2.0, "isochoric_heat_capacity_MJ_per_m3_K": 2.04, "heat_carriers": {"median_free_path_nm": 73, "median_speed_km_per_s": 2.5, "median_lifetime_ps": 27, "percent_of_heat_capacity_that_carries_half_the_heat": 0.46}, "frequency_below_which_heat_is_carried_cm-1": {"50%": 38, "90%": 82}, "percent_of_heat_by_frequency_cm-1": {"0 to 20": 15, "20 to 40": 37, "40 to 60": 29, "60 to 80": 9, "80 to 100": 4, "100 to 120": 3, "over 120": 3}, "percent_of_heat_by_branch": {"1": 37, "2": 28, "3": 22, "4": 1, "5": 1, "6": 2, "7 to 24": 9}, "modes_that_carry_the_most_heat": [{"branch": 3, "at": "q = (1/11, 0, 0)", "equivalent_wavevectors": 4, "frequency_cm-1": 26, "speed_km_per_s": 4.7, "lifetime_ps": 72, "percent_of_heat": 6.2}, {"branch": 3, "at": "q = (1/11, 0, 1/5)", "equivalent_wavevectors": 8, "frequency_cm-1": 42, "speed_km_per_s": 4.8, "lifetime_ps": 26, "percent_of_heat": 4.5}, {"branch": 1, "at": "q = (1/11, 0, 1/5)", "equivalent_wavevectors": 8, "frequency_cm-1": 17, "speed_km_per_s": 2.1, "lifetime_ps": 120, "percent_of_heat": 3.7}, {"branch": 3, "at": "q = (0, 0, 1/5)", "equivalent_wavevectors": 2, "frequency_cm-1": 30, "speed_km_per_s": 4.7, "lifetime_ps": 69, "percent_of_heat": 3.5}, {"branch": 2, "at": "q = (1/11, 0, 0)", "equivalent_wavevectors": 4, "frequency_cm-1": 17, "speed_km_per_s": 3.0, "lifetime_ps": 88, "percent_of_heat": 3.1}, {"branch": 1, "at": "q = (1/11, 0, 0)", "equivalent_wavevectors": 4, "frequency_cm-1": 16, "speed_km_per_s": 2.8, "lifetime_ps": 95, "percent_of_heat": 3.0}, {"branch": 2, "at": "q = (1/11, 0, 1/5)", "equivalent_wavevectors": 8, "frequency_cm-1": 26, "speed_km_per_s": 3.0, "lifetime_ps": 46, "percent_of_heat": 3.0}, {"branch": 3, "at": "q = (1/11, 1/11, 0)", "equivalent_wavevectors": 4, "frequency_cm-1": 41, "speed_km_per_s": 4.9, "lifetime_ps": 30, "percent_of_heat": 2.5}], "heat_capacity_weighted_anharmonic_linewidth_percent_of_frequency": 4.9, "that_linewidth_without_four_phonon_scattering_percent": 3.1, "cubic_forces_at_classical_thermal_displacements_percent_of_harmonic": 30, "four_phonon_percent_of_heat_carrying_phonons_scattering": 31, "tunnelling_percent_of_conductivity": 5}, "structure": {"cell": {"a": 5.404, "c": 10.855}, "sites": [["Cu", "4d", 0, 0.5, 0.25], ["Zn", "2a", 0, 0, 0], ["Sn", "2b", 0, 0, 0.5], ["S", "8i", 0.2424, 0.2424, 0.1328]], "relaxed_in": "r²SCAN", "starting_structure": "a calculated one from the Materials Project"}, "ground_state": {"method": "r²SCAN", "program": "dft", "energy_above_hull_meV_per_atom": 5, "magnetic_order": "none"}, "notes_on_the_results": {"notes": ["The conductivity would be 47% higher without four-phonon scattering, and unchanged in the relaxation-time approximation.", "Our own correction for the longest sound waves, which phono3py's mesh samples poorly, gives 15% of the conductivity.", "At 600 K its phonons are strongly damped. Heat then also shifts their frequencies, which is left out, and can change the value by a third or more.", "A separate calculation of its harmonic spectrum, by frozen waves, found no imaginary mode at its own wavevectors."]}, "run_times": {"this_property": ["Drawing of randomly displaced supercells: 1 s on 4 vCPUs (AMD EPYC).", "r²SCAN single point, 144 runs: from 10 s (24 atoms, 32 k-points) to 48 s (40 atoms, 72 k-points) on 16 vCPUs, summing to 44 min.", "r²SCAN DFPT permittivity and Born charges with their ground state (8 atoms, 245 k-points, 245-point k-mesh for the density and further k-points of its own for the field's response): 35 s on 16 vCPUs (AMD EPYC).", "phono3py and FourPhonon, phonon Boltzmann transport with three-phonon scattering and randomly sampled four-phonon processes, after a fit of force constants to given forces (8 atoms, 1,210 three-phonon q-points): 2.9 min on 16 vCPUs (AMD EPYC).", "Together these used 13 vCPU-hours."]}}